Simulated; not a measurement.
{"material": "Imma BaAg₂(011) on P4₂/mnm Ti₂N(110)", "family": "joints between two conductors", "design": {"substrate": "Ti2N", "film": "BaAg2", "fit": 1}, "method": "One abrupt interface between two stoichiometric slabs in vacuum, at 0 K, with the film strained to the substrate. Indices are on the axes of each space group's standard setting. Each crystal was relaxed beforehand in r²SCAN+rVV10 in VASP. The learned potential PET-MAD ranked its faces and endings, and with D3 chose the arrangement, and but for magnetic metals and some other magnets set the film's thinning and inner displacements and each slab's far face, which DFT holds as they are. r²SCAN+rVV10 in our DFT code (PAW, 480 eV, dipole correction) relaxed up to 6 Å on each side of the interface, and the same atoms of each slab alone, for up to three pairs of endings. The values are those of the pair with the highest work of separation less the cost of its two cuts, which is the potential's less what the bare slabs gain in DFT.", "check_against_measurements": {"summary": "The works were compared with published values for 30 pairs. The 6 pairs of solid elements, whose values rest on estimated surface energies, were 0.27 J/m² off (root mean square), but the 24 of a metal on a carbide, nitride or boride, mostly measured as liquid drops and then raised by 28% (the median by which the solid metals' calculated surface energies exceed their liquids' measured surface tensions), were 1.3 J/m² too high on average, and their differences hardly beat predicting none (1.15 against 1.26 J/m²). The work functions of 41 faces, nearly all of elements, were 0.31 eV off, and 0.11 eV too low on average. Works between other compounds, and the distance, are unchecked. About a fifth of the library was added after this comparison: most of its magnets, ordered alloys and semimetals, every crystal of over 24 atoms, and those with Pr, Nd or a noble gas.", "properties": {"work of separation": {"bar": "missed, with an error in a change of 1.18 J/m², against a bar of 0.45 and 1.44 for predicting no change", "least_change_taken_as_resolved": "1.45 J/m²"}, "contact potential": {"bar": "missed, with an error in a change of 0.41 eV, against a bar of 0.30 and 0.82 for predicting no change", "least_change_taken_as_resolved": "0.45 eV"}}}, "warnings": ["Nothing tests how far the two crystals would react in time, or whether this interface could be grown. Other faces, endings or oxygen contents can give very different values."], "caution": "Some of these results are doubtful; see the notes after them.", "substrate": {"formula": "Ti2N", "space_group": "P4_2/mnm", "lattice_lengths_A": [4.933, 4.933, 3.024], "face": "(110)", "cells_in_the_ending": 1, "outer_planes_before_relaxing": "Ti, Ti at 0.7 Å, Ti₂N₂ at 2.1 Å", "on_the_relaxed_bare_face": "each element's outermost atom lies at a depth of 0.0 Å for Ti and 1.8 Å for N", "bare_work_function_eV": 3.39}, "film": {"formula": "BaAg2", "space_group": "Imma", "lattice_lengths_A": [4.95, 7.989, 8.359], "face": "(011)", "cells_in_the_ending": 1, "outer_planes_before_relaxing": "BaAg, Ag at 1.1 Å, Ag at 2.3 Å", "on_the_relaxed_bare_face": "each element's outermost atom lies at a depth of 0.0 Å for Ba and 0.4 Å for Ag", "note": "The lattice lengths are the unstrained crystal's, and the bare levels the strained film's.", "bare_work_function_eV": 2.35}, "fit": "3 cells of BaAg₂(011) on 4 of Ti₂N(110), with [11-1] along [001], in 84.4 Å² and 132 atoms; the film is strained by +2.6% and −4.2% in the plane and +0.7% along its normal", "values": {"work_of_separation_J_per_m2": 1.82, "shortest_distance_across_A": 2.71, "contact_potential_eV": -1.04}, "standard_errors": {"work_of_separation_J_per_m2": 0.04, "contact_potential_eV": 0.14}, "definitions": {"work_of_separation_J_per_m2": "The energy to part the interface into two relaxed slabs, with the film still strained.", "shortest_distance_across_A": "The shortest distance between an atom of the substrate and one of the film.", "contact_potential_eV": "The film's work function less the substrate's, on the bare faces that join.", "standard_errors": "Rough allowances for tied endings, a field in a slab, charge in r²SCAN's bands or a semimetal's gap on the k-mesh. They aren't statistical, and leave out the method's own error."}, "search": ["the learned potential PET-MAD, with D3's dispersion, relaxed 30 placings of 3 pairs of endings, and has a work of separation of 1.97 J/m² for this one", "Ti₂N ends, before relaxing and in one cell of its face, in Ti, Ti at 0.7 Å, Ti₂N₂ at 2.1 Å", "BaAg₂ ends, before relaxing and in one cell of its face, in BaAg, Ag at 1.1 Å, Ag at 2.3 Å"], "other_endings": ["in the same DFT with Ti₂N ending in Ti, Ti₂N₂ at 1.4 Å, Ti at 2.8 Å, which ranks 0.00 J/m² behind: contact potential −1.33 eV and work of separation 1.74 J/m², with a bare work function of 3.67 eV for Ti₂N and Ag–Ti nearest across (its joined cell's furthest atom, of Ba, moved 1.49 Å; less sure, for a rearranged joined cell, the start of a reaction or of mixing and a slab that may have changed form)", "in the same DFT with Ti₂N ending in Ti₂N₂, Ti at 1.4 Å, Ti at 2.1 Å, which ranks 0.68 J/m² behind: contact potential −0.67 eV and work of separation 1.14 J/m², with a bare work function of 3.02 eV for Ti₂N and Ag–N nearest across (its joined cell's furthest atom, of Ag, moved 1.17 Å)", "another pair of endings ties with the first, in this ranking or in the potential's alone, so its values could have come first"], "bonding": "shortest distance across 2.71 Å (Ag–Ti, the film's atom first); contacts within 1.17 times their covalent radii and 0.7 Å of both atoms' shortest: Ag–Ti 26.1 per nm² at 2.71–3.22 Å, Ba–Ti 4.7 per nm² at 3.32–3.50 Å", "structure": {"cell_A": [[6.047, 0.0, 0.0], [0.0, 13.953, 0.0], [0.0, 0.0, 38.4]], "symbols": "Ti Ti N N Ti Ti Ti Ti N N Ti Ti Ti Ti N N Ti Ti Ti Ti N N Ti Ti Ti Ti N N Ti Ti Ti Ti N N Ti Ti Ti Ti N N Ti Ti Ti Ti N N Ti Ti Ti Ti N N Ti Ti Ti Ti N N Ti Ti Ti Ti N N Ti Ti Ti Ti N N Ti Ti Ti Ti N N Ti Ti Ti Ti N N Ti Ti Ti Ti N N Ti Ti Ti Ti N N Ti Ti Ba Ag Ag Ag Ag Ba Ba Ag Ag Ag Ag Ba Ba Ag Ag Ag Ag Ba Ba Ag Ag Ag Ag Ba Ba Ag Ag Ag Ag Ba Ba Ag Ag Ag Ag Ba", "substrate_atoms": 96, "positions_from_the_learned_potential_A": [[1.51, 5.56, 7.35], [1.51, 1.41, 7.35], [6.05, 13.95, 7.13], [1.51, 3.48, 7.33], [6.05, 3.49, 8.6], [6.05, 13.95, 9.29], [1.51, 2.07, 10.7], [1.51, 4.9, 10.71], [6.05, 3.49, 10.68], [1.51, 13.95, 10.71], [0.0, 0.0, 12.1], [0.0, 3.49, 12.75], [1.51, 5.56, 14.17], [1.51, 1.42, 14.17], [0.0, 0.0, 14.17], [1.51, 3.49, 14.17], [6.04, 3.54, 15.57], [0.0, 13.86, 16.23], [1.5, 2.0, 17.49], [1.5, 4.83, 17.72], [6.03, 3.42, 17.61], [1.52, 13.88, 17.68], [0.0, 0.03, 19.02], [6.01, 2.96, 19.59], [1.51, 12.53, 7.35], [1.51, 8.39, 7.35], [6.05, 6.97, 7.13], [1.51, 10.46, 7.33], [6.05, 10.46, 8.6], [6.05, 6.97, 9.29], [1.51, 9.04, 10.7], [1.51, 11.88, 10.71], [6.05, 10.46, 10.68], [1.51, 6.97, 10.71], [0.0, 6.98, 12.1], [0.0, 10.46, 12.75], [1.51, 12.53, 14.17], [1.51, 8.4, 14.17], [0.0, 6.98, 14.17], [1.51, 10.46, 14.17], [0.0, 10.5, 15.55], [6.04, 6.88, 16.25], [1.53, 9.0, 17.48], [1.53, 11.81, 17.67], [0.01, 10.42, 17.58], [1.5, 6.93, 17.7], [0.0, 7.11, 19.05], [0.13, 10.17, 19.58], [4.54, 5.56, 7.35], [4.53, 1.41, 7.35], [3.02, 13.95, 7.13], [4.53, 3.48, 7.33], [3.02, 3.49, 8.6], [3.02, 13.95, 9.29], [4.54, 2.07, 10.7], [4.54, 4.9, 10.71], [3.02, 3.49, 10.68], [4.54, 13.95, 10.71], [3.02, 0.0, 12.1], [3.02, 3.49, 12.75], [4.54, 5.56, 14.17], [4.54, 1.42, 14.17], [3.02, 0.0, 14.17], [4.54, 3.49, 14.17], [3.02, 3.54, 15.57], [3.03, 13.86, 16.22], [4.52, 2.0, 17.49], [4.52, 4.82, 17.77], [3.01, 3.42, 17.63], [4.55, 13.89, 17.68], [3.05, 0.04, 19.01], [2.93, 2.89, 19.61], [4.54, 12.53, 7.35], [4.53, 8.39, 7.35], [3.02, 6.97, 7.13], [4.53, 10.46, 7.33], [3.02, 10.46, 8.6], [3.02, 6.97, 9.29], [4.54, 9.04, 10.7], [4.54, 11.88, 10.71], [3.02, 10.46, 10.68], [4.54, 6.97, 10.71], [3.02, 6.98, 12.1], [3.02, 10.46, 12.75], [4.54, 12.53, 14.17], [4.54, 8.4, 14.17], [3.02, 6.98, 14.17], [4.54, 10.46, 14.17], [3.03, 10.5, 15.56], [3.03, 6.88, 16.24], [4.55, 9.0, 17.52], [4.55, 11.82, 17.69], [3.04, 10.42, 17.59], [4.54, 6.92, 17.72], [3.01, 7.06, 19.03], [2.99, 10.11, 19.61], [2.35, 7.89, 31.27], [5.38, 6.48, 30.81], [5.46, 9.22, 30.18], [3.22, 10.27, 28.85], [1.28, 8.36, 27.92], [4.29, 6.96, 27.75], [3.02, 10.41, 25.29], [6.03, 8.93, 25.46], [3.99, 7.03, 24.63], [1.71, 7.89, 21.29], [1.66, 10.59, 22.01], [4.85, 8.9, 22.27], [4.37, 12.54, 31.27], [1.35, 11.13, 30.81], [1.43, 13.87, 30.18], [5.24, 0.97, 28.85], [3.29, 13.02, 27.92], [0.26, 11.61, 27.75], [5.1, 1.01, 24.94], [1.98, 13.62, 25.5], [0.11, 11.59, 24.19], [4.63, 12.21, 20.87], [4.65, 1.2, 21.2], [1.74, 13.76, 22.17], [0.34, 3.24, 31.27], [3.36, 1.83, 30.81], [3.45, 4.57, 30.18], [1.21, 5.62, 28.85], [5.31, 3.71, 27.92], [2.27, 2.31, 27.75], [1.0, 5.61, 24.9], [4.02, 4.28, 25.5], [2.22, 2.39, 24.42], [0.83, 2.94, 22.18], [1.2, 5.2, 20.62], [4.05, 4.86, 22.07]], "relaxed_positions_A": [[1.51, 5.56, 7.35], [1.51, 1.41, 7.35], [6.05, 13.95, 7.13], [1.51, 3.48, 7.33], [6.05, 3.49, 8.6], [6.05, 13.95, 9.29], [1.51, 2.07, 10.7], [1.51, 4.9, 10.71], [6.05, 3.49, 10.68], [1.51, 13.95, 10.71], [0.0, 0.0, 12.1], [0.0, 3.49, 12.75], [1.51, 5.56, 14.17], [1.51, 1.42, 14.17], [0.0, 0.0, 14.17], [1.51, 3.49, 14.17], [6.04, 3.52, 15.57], [0.01, 13.9, 16.23], [1.5, 2.03, 17.53], [1.5, 4.87, 17.69], [6.03, 3.47, 17.62], [1.52, 13.93, 17.7], [-0.01, 0.06, 19.02], [6.03, 3.08, 19.61], [1.51, 12.53, 7.35], [1.51, 8.39, 7.35], [6.05, 6.97, 7.13], [1.51, 10.46, 7.33], [6.05, 10.46, 8.6], [6.05, 6.97, 9.29], [1.51, 9.04, 10.7], [1.51, 11.88, 10.71], [6.05, 10.46, 10.68], [1.51, 6.97, 10.71], [0.0, 6.98, 12.1], [0.0, 10.46, 12.75], [1.51, 12.53, 14.17], [1.51, 8.4, 14.17], [0.0, 6.98, 14.17], [1.51, 10.46, 14.17], [0.0, 10.49, 15.58], [6.04, 6.93, 16.25], [1.52, 9.04, 17.55], [1.52, 11.86, 17.67], [0.01, 10.45, 17.62], [1.51, 6.97, 17.71], [0.0, 7.08, 19.05], [0.1, 10.29, 19.62], [4.54, 5.56, 7.35], [4.53, 1.41, 7.35], [3.02, 13.95, 7.13], [4.53, 3.48, 7.33], [3.02, 3.49, 8.6], [3.02, 13.95, 9.29], [4.54, 2.07, 10.7], [4.54, 4.9, 10.71], [3.02, 3.49, 10.68], [4.54, 13.95, 10.71], [3.02, 0.0, 12.1], [3.02, 3.49, 12.75], [4.54, 5.56, 14.17], [4.54, 1.42, 14.17], [3.02, 0.0, 14.17], [4.54, 3.49, 14.17], [3.02, 3.52, 15.58], [3.02, 13.89, 16.23], [4.53, 2.04, 17.52], [4.52, 4.86, 17.72], [3.01, 3.47, 17.64], [4.54, 13.93, 17.68], [3.06, 0.06, 19.02], [2.94, 3.02, 19.62], [4.54, 12.53, 7.35], [4.53, 8.39, 7.35], [3.02, 6.97, 7.13], [4.53, 10.46, 7.33], [3.02, 10.46, 8.6], [3.02, 6.97, 9.29], [4.54, 9.04, 10.7], [4.54, 11.88, 10.71], [3.02, 10.46, 10.68], [4.54, 6.97, 10.71], [3.02, 6.98, 12.1], [3.02, 10.46, 12.75], [4.54, 12.53, 14.17], [4.54, 8.4, 14.17], [3.02, 6.98, 14.17], [4.54, 10.46, 14.17], [3.03, 10.49, 15.58], [3.03, 6.92, 16.25], [4.54, 9.03, 17.59], [4.54, 11.86, 17.66], [3.04, 10.46, 17.64], [4.54, 6.96, 17.72], [3.02, 7.03, 19.03], [2.98, 10.24, 19.66], [2.28, 7.93, 31.39], [5.3, 6.52, 30.93], [5.39, 9.25, 30.3], [3.15, 10.3, 28.97], [1.2, 8.4, 28.04], [4.21, 6.99, 27.87], [2.99, 10.4, 25.48], [6.0, 8.96, 25.55], [4.01, 7.03, 24.74], [1.68, 8.01, 21.18], [1.66, 10.56, 22.14], [4.81, 8.93, 22.33], [4.29, 12.58, 31.39], [1.27, 11.17, 30.93], [1.36, 13.91, 30.3], [5.16, 1.0, 28.97], [3.22, 13.05, 28.04], [0.18, 11.64, 27.87], [5.03, 1.02, 24.99], [1.93, 13.63, 25.59], [0.1, 11.58, 24.31], [4.62, 12.29, 20.82], [4.66, 1.28, 21.21], [1.76, 13.71, 22.23], [0.26, 3.27, 31.39], [3.29, 1.87, 30.93], [3.37, 4.6, 30.3], [1.13, 5.65, 28.97], [5.23, 3.75, 28.04], [2.2, 2.34, 27.87], [1.0, 5.67, 25.13], [3.98, 4.28, 25.6], [2.14, 2.41, 24.53], [0.97, 2.95, 22.15], [1.32, 5.26, 20.64], [4.13, 4.84, 22.2]], "largest_force_eV_per_A": 0.07}, "notes_on_the_results": {"warnings": ["The joined cell has rearranged, moving an atom of Ag in BaAg₂ by 2.5 Å, and another search could end elsewhere.", "The crystals have begun to react or mix, and the values include that. These atoms have lost at least half of their shortest bonds to their own crystal, and are bonded to the other: 2 Ag of BaAg₂ (from Ag to Ti).", "In the joined cell, through much of the slab of BaAg₂, some distances between neighbours have changed by about 0.4 Å beyond any strain, so it may no longer have the structure that is named."]}, "run_times": ["structure search with the learned potential PET-MAD and D3 (132 atoms): 308 s on 16 vCPUs (AMD EPYC).", "r²SCAN+rVV10 relaxation of a slab in our DFT code, 6 runs (96 to 132 atoms): 107 to 606 s each on 16 vCPUs (AMD EPYC).", "r²SCAN+rVV10 single point of a slab in our DFT code, 6 runs (96 to 132 atoms): 62 to 250 s each on 16 vCPUs (AMD EPYC, Intel Xeon).", "r²SCAN+rVV10 relaxation of a slab in our DFT code (36 atoms): 118 s on 16 vCPUs (AMD EPYC).", "r²SCAN+rVV10 single point of a slab in our DFT code (36 atoms): 273 s on 16 vCPUs (Intel Xeon)."]}